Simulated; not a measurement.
{"subject": "Diffusion of one Sn adatom on Ir(110)", "series": ["Adatoms on Ir(110), in which the adatom changes", "Sn adatoms on metals' fcc (110) faces, in which the substrate's metal changes"], "substrate": "The cell has Ir₈₄ and one adatom, in 10.83 × 11.49 Å at 90°, and is 23.6 Å high. It was cut from the fcc crystal (a = 3.830 Å in PBEsol), with close-packed rows along x, and its lowest 36 atoms are held. The clean slab was relaxed in each semilocal method, also from one random shake, which found nothing lower by over 0.02 eV. No other reconstruction was tried, whatever the real face does.", "method": {"PBEsol": "Plane-wave PAW in the DFT code, with a cutoff of 420 eV (the middle of a smooth one), 3 × 3 k-points centred on Γ, Gaussian smearing of 0.15 eV extrapolated to zero, and a dipole correction. Sites and saddles were run without spin, unless a test of each found a lower magnetic state. Each site and saddle is converged to 0.03 eV/Å on DFT's own forces, and each saddle's DFT curvature along its path is negative or nearly zero, unless a doubt says otherwise. Forces had an SCF tolerance of 1e-6 eV an atom, which is looser than the default. Each energy had the default, and the program's search for lower electronic states. In a magnetic slab that search keeps the order of the slab's moments.", "r²SCAN+rVV10": "Converged in the same way at its own lattice constant (+0.1%), with a cutoff of 570 eV. Its points began at PBEsol's, and it had no search of its own for other sites or paths.", "RPBE": "Converged in the same way at its own lattice constant (+1.5%), with a cutoff of 420 eV. Its points began at PBEsol's, and it had no search of its own for other sites or paths.", "search": "The learned potential PET-MAD-S v1.6.0, corrected to this case's 23 PBEsol points, proposed the structures. From 9 unlike places it found 1 site and traced 2 paths between sites, and 2 exchanges with one surface atom, of which DFT followed the lowest if it came within about 0.6 eV of the hops. Every energy here is DFT's, but which sites a saddle joins, and the stability of each point in other directions, rest on that corrected potential.", "left_out": "The energies have no zero-point or thermal part, and no spin–orbit coupling. The cell is neutral, and the surface has no defects but those named."}, "known_errors": ["Against 87 measured barriers on flat faces, mostly of metals, r²SCAN+rVV10's median error is 26% (0.08 eV), more often too high than too low, which misses our mark of 20%. Between cases that share an adatom or a substrate and differ by over 0.1 eV, it has the right order in 169 of 186 pairs, with a mean error of 47% of the mean difference. The measurements have errors too, and those of different laboratories sometimes differ severalfold. On the 67 that all three have, the median errors are 25% in r²SCAN+rVV10, 26% in PBEsol and 19% in RPBE.", "Against 26 measured adsorption energies of metal atoms, nearly all on metals, r²SCAN+rVV10's median error is 26% (0.53 eV; always guessing the measured median gives 15%), and it binds too strongly in 21. That misses our mark of 10%.", "A harder search from other starts, begun on another potential, was made for 24 random cases of this sort. It changed none of 31 barriers by over 0.03 eV, and 2 more had a value in only one of the searches. Rearranged structures are only met by chance, and it met one over 0.1 eV below the usual search's lowest in 1 of those cases. In one its lowest site was 1.6 eV (20%) higher.", "In 15 random cases on flat metals, two more layers with a finer k-mesh and more vacuum changed barriers by a mean of 0.01 eV (2% of their mean size) and at most 0.03 eV, and adsorption energies by a mean of 0.04 eV (1% or less of their mean size) and at most 0.14 eV. In 1 case the larger cell gave no barrier. In one more the two cells' lowest sites were unlike structures, 2.8 eV apart.", "In 11 random cases on flat metals, a wider cell changed barriers by a mean of 0.01 eV (3% of their mean size) and at most 0.07 eV, and adsorption energies by a mean of 0.04 eV (1% of their mean size) and at most 0.11 eV. In one more the two cells' lowest sites were unlike structures, 1.1 eV apart."], "meanings": "An adsorption energy is from the clean slab and the free atom, and is negative where the atom binds. A barrier for hopping is the highest saddle on the lowest route that was found from the adatom's lowest site to a copy of it, less that site's energy. A structure counts as rearranged, and not as a site, if an atom of the slab has left its place, or if the adatom lies over 2 Å below where it would touch the slab from above (by covalent radii). In an exchange the adatom takes a surface atom's place, and that atom becomes the adatom. Its barrier also counts from the lowest site.", "doubts": ["Some of these results are doubtful; see the notes after them."], "energies_eV": {"barrier for hopping, in the easiest direction": {"PBEsol": 0.465, "r²SCAN+rVV10": 0.463, "RPBE": 0.376}, "barrier for hopping, in any other direction": {"PBEsol": 1.281, "r²SCAN+rVV10": 1.216, "RPBE": 1.009}, "barrier for exchange with a surface atom": {"PBEsol": 1.364, "r²SCAN+rVV10": 1.268, "RPBE": 1.2}, "adsorption energy": {"PBEsol": -5.986, "r²SCAN+rVV10": -5.892, "RPBE": -4.867}, "energy after an exchange, from the adatom's lowest site": {"PBEsol": 0.978}}, "agreement_between_methods": ["The barrier for hopping spans 0.089 eV among these 3 methods, or 20% of their mean size.", "The adsorption energy spans 1.119 eV among these 3 methods, or 20% of their mean size.", "Of the easiest hop and exchange, the easiest hop is lower in PBEsol, r²SCAN+rVV10 and RPBE.", "They agree on the sign of each energy that more than one of them gives."], "rates_per_second": {"about": "At 25, 100, 250 and 400 °C, for crossing one copy of that saddle from the site that its barrier counts from, by transition-state theory with no tunnelling or recrossing. Every method takes PBEsol's prefactors, which treat the adatom alone, on a held slab, as a quantum harmonic oscillator. The prefactors haven't been checked against measurements, and an error of 0.1 eV in a barrier changes a rate 49-fold at 25 °C and 5.6-fold at 400 °C.", "hopping, in the easiest direction": {"prefactor": "1.5e12, 1.5e12, 1.5e12, 1.5e12 (from vibrations of 2.0, 3.3 and 4.1 THz at the site, and 4.1 and 4.4 THz across the saddle)", "PBEsol": "2.1e4, 7.9e5, 5.0e7, 5.0e8", "r²SCAN+rVV10": "2.2e4, 8.4e5, 5.2e7, 5.1e8", "RPBE": "6.6e5, 1.3e7, 3.6e8, 2.3e9", "fastest_over_slowest": "32, 16, 7.2, 4.6"}, "hopping, in any other direction": {"prefactor": "1.8e12, 1.8e12, 1.8e12, 1.8e12 (from vibrations of 2.0, 3.3 and 4.1 THz at the site, and 2.9 and 5.1 THz across the saddle)", "PBEsol": "4.0e-10, 9.1e-6, 8.3e-1, 4.7e2", "r²SCAN+rVV10": "5.1e-9, 6.9e-5, 3.5e0, 1.4e3", "RPBE": "1.6e-5, 4.3e-2, 3.5e2, 5.1e4", "fastest_over_slowest": "4.0e4, 4.7e3, 4.2e2, 1.1e2"}, "exchange with a surface atom": {"prefactor": "1.5e12, 1.5e12, 1.5e12, 1.5e12 (assumed to be that for hopping in the easiest direction, so these rates may be tenfold off or more)", "PBEsol": "1.3e-11, 5.7e-7, 1.1e-1, 9.2e1", "r²SCAN+rVV10": "5.5e-10, 1.1e-5, 9.2e-1, 4.8e2", "RPBE": "7.8e-9, 9.3e-5, 4.1e0, 1.6e3", "fastest_over_slowest": "5.9e2, 1.6e2, 38, 17"}}, "routes_in_PBEsol": {"barrier for hopping, in the easiest direction": "The route runs along the close-packed rows. On the corrected potential the route has 1 move, of 2.7 Å, and advances by (2.7, 0.0) Å.", "barrier for hopping, in any other direction": "The route runs across the close-packed rows. On the corrected potential the route has 1 move, of 3.8 Å, and advances by (0.0, 3.8) Å.", "barrier for exchange with a surface atom": "On the corrected potential the Ir atom that is pushed out ends 4.8 Å from where the adatom was, across the close-packed rows."}, "sites_and_saddles_in_PBEsol": {"lowest site": {"place": "a hollow of the trough", "nearest_neighbours_A": "1 Ir at 2.77, 4 Ir at 2.80", "height_over_the_clean_slab's_outermost_atom_A": 1.53, "most_displaced_atom_of_the_slab": "Ir, by 0.07 Å", "adatom's_Bader_charge_e": 0.56, "adatom's_Hirshfeld_moment_muB": 0.0, "change_in_the_work_function_eV": -0.09, "atoms_around_the_adatom_A": "Sn 0.00 0.00 0.00; Ir 0.00 0.00 -2.77; Ir 1.36 -1.93 -1.50; Ir 1.36 1.93 -1.49; Ir -1.37 -1.93 -1.50; Ir -1.37 1.93 -1.50; Ir 2.73 0.00 -2.69; Ir -2.73 0.00 -2.69"}, "saddle of the hop in the easiest direction": {"energy_over_the_lowest_site_eV": 0.465, "place": "a long bridge, in the trough", "nearest_neighbours_A": "2 Ir at 2.59", "height_over_the_clean_slab's_outermost_atom_A": 1.66, "most_displaced_atom_of_the_slab": "Ir, by 0.09 Å", "adatom's_Bader_charge_e": 0.63, "adatom's_Hirshfeld_moment_muB": 0.0, "change_in_the_work_function_eV": -0.17, "adatom's_rough_share_of_the_motion_along_the_path": 0.98, "atoms_around_the_adatom_A": "Sn 0.00 0.00 0.00; Ir 0.00 -2.00 -1.64; Ir 0.00 2.00 -1.64; Ir 1.35 0.00 -2.82; Ir -1.36 0.00 -2.82; Ir 2.72 -1.93 -1.64; Ir 2.72 1.93 -1.64; Ir -2.73 -1.93 -1.64; Ir -2.73 1.93 -1.64"}, "saddle of the hop in another direction": {"energy_over_the_lowest_site_eV": 1.281, "place": "a short bridge, on a row", "nearest_neighbours_A": "2 Ir at 2.57", "height_over_the_clean_slab's_outermost_atom_A": 2.18, "most_displaced_atom_of_the_slab": "Ir, by 0.11 Å", "adatom's_Bader_charge_e": 0.58, "adatom's_Hirshfeld_moment_muB": 0.0, "change_in_the_work_function_eV": -0.28, "adatom's_rough_share_of_the_motion_along_the_path": 1.0, "atoms_around_the_adatom_A": "Sn 0.00 0.00 0.00; Ir 1.45 0.00 -2.12; Ir -1.45 0.00 -2.12; Ir 0.00 1.91 -3.36; Ir 0.00 -1.91 -3.36; Ir 1.35 3.83 -2.17; Ir -1.35 3.83 -2.17; Ir 1.35 -3.83 -2.17; Ir -1.35 -3.83 -2.17; Ir 4.07 0.00 -2.18; Ir -4.07 0.00 -2.18"}, "saddle of the exchange": {"energy_over_the_lowest_site_eV": 1.364, "nearest_neighbours_A": "1 Ir at 2.61, 2 Ir at 2.72, 1 Ir at 2.82, 1 Ir at 3.07", "height_over_the_clean_slab's_outermost_atom_A": 1.08, "most_displaced_atom_of_the_slab": "Ir, by 1.52 Å, with its neighbours 1 Ir at 2.47, 1 Sn at 2.61, 1 Ir at 2.66, 1 Ir at 2.67, 1 Ir at 2.72 Å", "adatom's_Bader_charge_e": 0.64, "adatom's_Hirshfeld_moment_muB": 0.0, "change_in_the_work_function_eV": -0.07, "adatom's_rough_share_of_the_motion_along_the_path": 0.19, "atoms_around_the_adatom_A": "Sn 0.00 0.00 0.00; Ir 0.46 -2.56 -0.27; Ir 0.14 2.51 -1.04; Ir -1.25 0.60 -2.34; Ir 1.51 0.59 -2.31; Ir -2.58 -1.30 -1.05; Ir 2.78 -1.38 -1.04; Ir -2.58 2.52 -1.07; Ir 0.15 -1.30 -3.68; Ir 2.86 2.52 -1.07; Ir -1.19 -3.18 -2.27"}, "end of the exchange": {"energy_over_the_lowest_site_eV": 0.978, "nearest_neighbours_A": "1 Ir at 2.69, 1 Ir at 2.71, 1 Ir at 2.84, 1 Ir at 2.89, 1 Ir at 2.93, 1 Ir at 2.98, 1 Ir at 3.06, 1 Ir at 3.14", "height_over_the_clean_slab's_outermost_atom_A": 0.55, "most_displaced_atom_of_the_slab": "Ir, by 2.77 Å, with its neighbours 1 Ir at 2.48, 2 Ir at 2.54, 1 Sn at 2.69, 1 Ir at 2.76 Å", "place": "in the place of the atom that it pushed out", "adatom's_Bader_charge_e": 0.78, "adatom's_Hirshfeld_moment_muB": 0.0, "change_in_the_work_function_eV": -0.12, "atoms_around_the_adatom_A": "Sn 0.00 0.00 0.00; Ir 1.75 -1.92 0.71; Ir -2.66 -0.04 -0.53; Ir -1.22 1.88 -1.75; Ir -1.22 -1.94 -1.77; Ir 1.51 1.84 -1.71; Ir 2.94 -0.10 -0.48; Ir 1.51 -1.95 -1.81; Ir 0.16 -0.04 -3.14; Ir 0.16 3.79 -0.55; Ir 0.16 -3.81 -0.51; Ir -2.54 -0.04 -3.15"}}, "clean_surface": {"work_function_eV": {"PBEsol": 5.07, "r²SCAN+rVV10": 5.05, "RPBE": 4.83}, "top_layer's_d_band_centre_from_the_Fermi_level_eV": {"PBEsol": {"Ir": -2.09}}, "largest_Hirshfeld_moment_of_an_atom_muB": {"PBEsol": 0.0, "r²SCAN+rVV10": 0.41, "RPBE": 0.0}}, "free_atom": {"moment_muB": {"PBEsol": 2.0, "r²SCAN+rVV10": 2.0, "RPBE": 2.0}, "has_fractional_occupations_in": ["PBEsol"]}, "notes_on_the_results": {"doubts": ["For the lowest site, saddle of the hop in the easiest direction, saddle of the hop in another direction, saddle of the exchange and clean slab, the program warned in r²SCAN+rVV10 that it couldn't confirm the electronic state as the lowest.", "The clean slab is magnetic in r²SCAN+rVV10 (up to 0.41 μB on an atom), but not in PBEsol and RPBE. That magnetism may be an error of the functional, which its values then carry."]}, "run_times": ["r²SCAN+rVV10 relaxation of a bulk metal in the DFT code (1 atoms): 12 s on 8 vCPUs (AMD EPYC).", "r²SCAN+rVV10 relaxation of a clean slab (84 atoms): 2,723 s on 16 vCPUs (AMD EPYC).", "PBEsol relaxation of a bulk metal in the DFT code (1 atoms): 8 s on 8 vCPUs (AMD EPYC).", "PBEsol relaxation of a clean slab, 2 runs (84 atoms): 101 to 340 s each on 16 vCPUs (AMD EPYC).", "search for sites and paths on the learned potential PET-MAD-S v1.6.0 (85 atoms): 131 s on 8 vCPUs (Intel Xeon).", "PBEsol single points that steer the search in the DFT code, 4 runs (85 atoms): 14 to 25 s each on one H100.", "search for sites and paths on the learned potential PET-MAD-S v1.6.0, corrected to the DFT points so far, 3 runs (85 atoms): 258 to 466 s each on 8 vCPUs (AMD EPYC).", "PBEsol points that settle a minimum, and its search for lower states, in the DFT code, 2 runs (85 atoms): 37 to 39 s each on one H100.", "PBEsol points that settle a saddle, and its search for lower states, in the DFT code, 3 runs (85 atoms): 36 to 49 s each on one H100.", "PBEsol single point of a clean slab, with the search for lower states, in the DFT code (84 atoms): 331 s on 16 vCPUs (AMD EPYC).", "PBEsol states of a free atom in the DFT code (1 atoms): 70 s on 8 vCPUs (AMD EPYC).", "PBEsol single points for the adatom's vibrations in the DFT code, 3 runs (85 atoms): 19 to 21 s each on one H100.", "r²SCAN+rVV10 single point of a clean slab, with the search for lower states, in the DFT code (84 atoms): 2,561 s on 16 vCPUs (AMD EPYC).", "r²SCAN+rVV10 states of a free atom in the DFT code (1 atoms): 113 s on 8 vCPUs (AMD EPYC).", "r²SCAN+rVV10 points that settle a minimum, and its search for lower states, in the DFT code (85 atoms): 107 s on one H100.", "r²SCAN+rVV10 points that settle a saddle, and its search for lower states, in the DFT code, 3 runs (85 atoms): 105 to 130 s each on one H100.", "RPBE relaxation of a bulk metal in the DFT code (1 atoms): 9 s on 8 vCPUs (AMD EPYC).", "RPBE relaxation of a clean slab, 2 runs (84 atoms): 121 to 388 s each on 16 vCPUs (AMD EPYC).", "RPBE single point of a clean slab, with the search for lower states, in the DFT code (84 atoms): 353 s on 16 vCPUs (AMD EPYC).", "RPBE states of a free atom in the DFT code (1 atoms): 39 s on 8 vCPUs (AMD EPYC).", "RPBE points that settle a minimum, and its search for lower states, in the DFT code (85 atoms): 52 s on one H100.", "RPBE points that settle a saddle, and its search for lower states, in the DFT code, 3 runs (85 atoms): 47 to 57 s each on one H100."]}